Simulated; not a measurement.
{"formula": "InGaF6", "space_group": "R-3", "property": "band gap under pressure", "method": {"name": "r²SCAN, from cells of slightly less and more volume with the shape and atoms relaxed, at 0 K", "program": "dft", "known_error": "In our tests of r²SCAN on nine mostly stiff crystals without moments, the gap's dE/d ln V was on average 1.0 eV from the measured one and its dE/dP 7 meV per GPa, though a soft crystal's error per GPa can be many times that."}, "notes": ["The remaining notes are on the crystal's structure and ground state.", "The gap of a halide in r²SCAN is typically 25 to 35% too narrow, by our tests."], "values": {"gap_slope_with_pressure_meV_per_GPa": 44.8, "gap_slope_with_log_volume_eV": -1.13, "least_direct_gap_slope_with_log_volume_eV": -1.9, "hydrostatic_bulk_modulus_GPa": 25.2}, "structure": {"cell": {"a": 5.102, "c": 13.812}, "sites": [["In", "3a", 0, 0, 0], ["Ga", "3b", 0, 0, 0.5], ["F", "18f", 0.0191, 0.3793, 0.246]], "relaxed_in": "r²SCAN", "starting_structure": "a calculated one from the Alexandria database"}, "ground_state": {"method": "r²SCAN", "program": "dft", "energy_above_hull_meV_per_atom": 0, "band_gap_eV": 5.53, "magnetic_order": "none"}, "notes_on_the_results": {"notes": ["With 2% less and more volume (steps of 0.02 in ln V), and the shape and atoms relaxed, the pressure changes by +0.58 and −0.43 GPa, which is a bulk modulus of 25.2 GPa. Each 1% of volume changes a by 0.54% and c by −0.08%.", "The r²SCAN gap changes by +24 meV when squeezed and by −21 meV when stretched, so dE/d ln V is −1.13 eV and dE/dP is 44.8 meV per GPa.", "The least direct gap changes by +36 meV when squeezed and by −40 meV when stretched, so its dE/d ln V is −1.90 eV and its dE/dP is 75.4 meV per GPa."]}, "run_times": {"this_property": ["r²SCAN relaxation in a fixed cell, 5 runs (8 atoms, 432 k-points): from 7 s (1 step) to 11 s (4 steps) on 16 vCPUs (AMD EPYC), summing to 45 s.", "r²SCAN single point with band energies, 3 runs (8 atoms, 98 k-points, bands at 40 k-points): 8 to 11 s each on 4 vCPUs (AMD EPYC), summing to 30 s.", "Together these used 14 vCPU-minutes."]}}